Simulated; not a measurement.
{"formula": "Sb2(SO4)3", "space_group": "P2_1/c", "property": "point defect", "of": {"defect": "Sn on Sb's site", "site": ["Sb", "4e", 0.1223, 0.1969, 0.4429]}, "method": {"name": "DD-RSH-CAM supercell at one k-point, with the atoms held where r²SCAN left them after a search in PBEsol, and corrected for its size", "program": "VASP 6.6.1, with our DFT code for the band gap and the permittivities, and pydefect 0.10.1 for the correction", "known_error": "Seventeen donors' levels were 0.19 eV from measured ones on average, but the six deeper than 0.1 eV were 0.4 off and the worst 1.7."}, "notes": ["Only the nearest neighbours are listed, so longer bonds may be left out.", "In our tests on nine oxides of Zn, Cd or main-group metals, DD-RSH-CAM's gap was always wider than the measured one, by 0.7 eV on average. So this gap may be too wide, and levels may lie nearer one edge or both than is given.", "The remaining notes are on the crystal's structure and ground state.", "The gap in r²SCAN is typically 20 to 30% too narrow, by our tests.", "With spin–orbit coupling a gap in r²SCAN is usually too narrow, so it needn't be nearer the real one than the gap without."], "caution": "Some of these results are doubtful; see the notes after them.", "values": {"host_band_gap_eV": 7.22, "stable_charges": [1, -1], "transition_levels": [{"charges": "+1/-1", "above_valence_band_eV": 2.92, "below_conduction_band_eV": 4.3}]}, "structure": {"cell": {"a": 13.169, "b": 4.822, "c": 17.804, "beta": 126.43}, "sites": [["Sb", "4e", 0.1223, 0.1969, 0.4429], ["Sb", "4e", 0.3487, 0.0552, 0.7793], ["S", "4e", 0.1625, 0.6297, 0.6091], ["S", "4e", 0.1779, 0.6759, 0.3306], ["S", "4e", 0.4419, 0.0574, 0.6123], ["O", "4e", 0.0524, 0.5058, 0.5981], ["O", "4e", 0.0948, 0.5537, 0.2387], ["O", "4e", 0.1551, 0.5606, 0.3989], ["O", "4e", 0.1361, 0.5912, 0.0705], ["O", "4e", 0.1702, 0.5248, 0.8338], ["O", "4e", 0.2072, 0.057, 0.0666], ["O", "4e", 0.2712, 0.641, 0.7112], ["O", "4e", 0.3128, 0.5882, 0.3714], ["O", "4e", 0.3184, 0.0663, 0.5193], ["O", "4e", 0.4339, 0.5474, 0.1851], ["O", "4e", 0.4701, 0.1115, 0.3938], ["O", "4e", 0.4849, 0.1422, 0.1313]], "relaxed_in": "r²SCAN", "starting_structure": "a calculated one from the Open Quantum Materials Database"}, "ground_state": {"method": "r²SCAN", "program": "our DFT code", "energy_above_hull_meV_per_atom": 0, "magnetic_order": "none"}, "notes_on_the_results": {"notes": ["Charges from +1 to −1 were calculated, in a supercell of 136 atoms whose images lie 9.6 Å apart. There, at one mean-value k-point, away from Γ, VASP relaxed ten defect structures with PBEsol, and then, with r²SCAN, the best at each charge that the defect held. A relaxation stops, often at its first step in the second functional, once it is predicted to gain under 4 meV more in the first or 8 meV in the second, and that gain is counted. One that runs out of steps may have up to 50 meV left. The size correction (after Kumagai and Oba) uses a static permittivity of 17 to 26 by axis. Of two sites it is on the one that is lowest at a charge of −1, by 0.06 eV in PBEsol. Its other charges were started only there, and on another site its levels may differ.", "VASP then ran DD-RSH-CAM on three of the defect's structures and on the perfect cell, with the atoms held. Those are the states that were stable in r²SCAN or might become so, and the hybrid hasn't tested any other charge. The valence-band top is the perfect cell's highest level, moved by r²SCAN's step from its k-point to the true top, and the gap of 7.2 eV is DD-RSH-CAM's by our DFT code. These values leave out spin–orbit coupling, which narrows the ground state's gap by 0.11 eV. DD-RSH-CAM's share of exact exchange falls from 100% at short range to 30% at long range, which is the inverse of the crystal's electronic permittivity, and is half way between at 0.4 Å.", "As the Fermi level rises through the gap, the defect's charge goes from +1 to −1. (+1/−1) lies 2.92 eV above the valence-band top and 4.30 eV below the conduction-band bottom. It takes more than one electron at once (negative U), and there the charge 0 lies 0.20 eV higher.", "Counting from the valence-band top, the study from r²SCAN's energies, in HSE06's gap of 5.6 eV, has (+1/−1) at 1.96 eV. That puts (+1/−1) 3.62 eV below HSE06's conduction-band bottom.", "At a charge of −1, it has 6 O at 2.28 to 2.67 Å, where Sb had 6 O at 2.07 to 2.60 Å. At a charge of +1, it has 7 O at 2.02 to 2.42 Å, where Sb had 4 O at 2.07 to 2.43 Å, and 2 O atoms have moved 0.6 to 0.8 Å towards the defect's site.", "At a charge of −1, DD-RSH-CAM leaves a force of 1.1 eV/Å, net of any in the perfect cell, on an atom, so that state might gain up to some tenths of an eV by relaxing.", "The remaining notes are on the crystal's structure and ground state.", "The ground state's band edges weren't searched for again with spin–orbit coupling, so its gap with that may be too wide."]}, "run_times": {"this_property": ["Our DFT code, r²SCAN DFPT permittivity and Born charges with their ground state (68 atoms, 12 k-points, further k-points of its own for the field's response): 83 s on 16 vCPUs (AMD EPYC).", "Our DFT code, RPA@r²SCAN dielectric matrix at one q-point with its ground state (68 atoms, 2 k-points, 3,794 empty bands, 100 eV screening cutoff): 10 min on 16 vCPUs (AMD EPYC).", "Our DFT code, DD-RSH-CAM single point (68 atoms, 8 k-points): 4.3 min on 32 vCPUs (AMD EPYC).", "Our DFT code, DD-RSH-CAM's screened stand-in single point with band energies (68 atoms, 8 k-points, bands at 1 k-point): 6.0 min on 32 vCPUs (AMD EPYC).", "Our DFT code, r²SCAN single point (68 atoms, 12 k-points): 13 s on 16 vCPUs (AMD EPYC).", "Our DFT code, HSE06 single point with band energies (68 atoms, 8 k-points, bands at 1 k-point): 5.2 min on 32 vCPUs (AMD EPYC).", "Our DFT code, r²SCAN single point with band energies (68 atoms, 30 k-points, bands at 4 k-points): 21 s on 16 vCPUs (AMD EPYC).", "Our DFT code, r²SCAN DFPT Γ-point phonons, permittivity and Born charges with their ground state (68 atoms, 12 k-points, further k-points of its own for the field's response): 7.2 min on 16 vCPUs (AMD EPYC).", "pydefect, finite-size charge corrections, 11 runs: 2 to 5 s each on 4 vCPUs, summing to 32 s.", "Its runs, timed or not, include those on the perfect crystal, and the semilocal search for the defect's structures."]}}